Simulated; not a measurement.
{"formula": "CeOs2B2", "space_group": "Fddd", "property": "Bader charges", "method": {"name": "r²SCAN, with Bader's analysis of the density", "program": "our DFT code", "known_error": "In our tests on over 100 crystals, our DFT code's and VASP's mean charges of an element differed by 0.01 e in the median, and by about 0.3 e at most, in perchlorates, where our DFT code's match a calculation with all the electrons."}, "notes": ["A Bader charge is not an oxidation state: in a salt it's usually smaller, and in an alloy it also counts how the atoms share the space.", "Our own script averages the atoms' charges, and gives any maximum of the density on a bond between two like atoms of a non-metal or metalloid to those atoms.", "Electrons between the atoms, as in an electride, count as an atom's unless the density has a maximum there.", "The values leave out spin–orbit coupling.", "The remaining notes are on the crystal's structure and ground state.", "r²SCAN leaves the 4f electron of trivalent Ce at the Fermi level, which can make an insulator a metal. A partly filled 4f shell has several states in r²SCAN, and a calculation can end in one that is up to 0.1 eV per atom above the lowest.", "r²SCAN can give a metal moments that are too large, or that the real one lacks, and can choose the wrong order."], "caution": "The crystal's structure or ground state is in some doubt; see the notes after the results.", "structure": {"origin_choice": 2, "cell": {"a": 6.608, "b": 9.008, "c": 10.028}, "sites": [["Ce", "8a", 0.125, 0.125, 0.125], ["Os", "16g", 0.125, 0.125, 0.4872], ["B", "16f", 0.125, 0.4405, 0.125]], "relaxed_in": "r²SCAN", "starting_structure": "a calculated one from the Materials Project"}, "values": {"mean_charges_e": {"Ce": 1.61, "Os": -0.56, "B": -0.24}, "mean_basin_volumes_Å3": {"Ce": 19.2, "Os": 18.8, "B": 8.9}}, "ground_state": {"method": "r²SCAN", "program": "our DFT code", "energy_above_hull_meV_per_atom": 0, "magnetic_order": "ferromagnetic", "kind_of_order_is_decided_in_this_method": false}, "notes_on_the_results": {"notes": ["The remaining notes are on the crystal's structure and ground state.", "The magnetic order is undecided, since the lowest states are too close to rank with confidence."]}, "run_times": {"this_property": ["Our DFT code, r²SCAN single point with Bader charges (10 atoms, 576 k-points, spin-polarised): 91 s on 16 vCPUs (AMD EPYC)."]}}